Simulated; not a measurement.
{"formula": "Sc2W3O12", "space_group": "P2/c", "property": "refractive index and optical absorption", "method": {"name": "r²SCAN by independent particles, moved to HSE06's gap, without excitons, local fields, phonons or spin–orbit coupling", "program": "dft", "known_error": "In our tests on 54 crystals with direct gaps over 1.2 eV, it missed the refractive index measured below the gap by 3% on average, while Abbe numbers were about a quarter too high, and absorption near the edge was often only half the measured."}, "notes": ["If p, d or f levels of W form a band edge, spin–orbit coupling mixes them, which can brighten a weak or forbidden transition, though not one that parity forbids.", "The onsets share the error of HSE06's gap. In our tests on 35 oxides of early transition metals to which it gave over 4 eV, HSE06's gap was always wider than the measured one, mostly an edge of absorption, by 1.0 eV on average.", "The remaining notes are on the crystal's structure and ground state.", "In a wide-gap oxide of Ti, V, Nb, Ta, Mo or W, the gap in r²SCAN is typically 0 to 15% below the measured edge of absorption, by our tests."], "structure": {"cell": {"a": 6.9, "b": 5.765, "c": 10.786, "beta": 107.21}, "sites": [["Sc", "4g", 0.1872, 0.1674, 0.0964], ["W", "2e", 0, 0.6846, 0.25], ["W", "4g", 0.3337, 0.3231, 0.4283], ["O", "4g", 0.142, 0.3857, 0.9294], ["O", "4g", 0.1406, 0.1298, 0.457], ["O", "4g", 0.1702, 0.1194, 0.7125], ["O", "4g", 0.1917, 0.3928, 0.2445], ["O", "4g", 0.4677, 0.405, 0.593], ["O", "4g", 0.489, 0.1331, 0.11]], "relaxed_in": "r²SCAN", "starting_structure": "a calculated one from the Materials Project"}, "values": {"refractive_index_at_long_wavelengths": 2.17, "electronic_permittivity": 4.71, "refractive_index_at_589_nm": 2.23, "refractive_index_at_589_nm_by_polarisation": {"along b": 2.17, "at 46° from c": 2.24, "at 28° from a": 2.29}, "birefringence_at_long_wavelengths": 0.115, "birefringence_at_589_nm": 0.127, "abbe_number": 27, "onset_of_direct_absorption_at_1_per_μm_eV": 4.89, "onset_above_band_gap_eV": 0.03, "onset_of_direct_absorption_at_10_per_μm_eV": 4.96, "direct_absorption_at_589_nm_per_μm": 0, "efficiency_of_an_ideal_solar_cell_0.5_μm_thick_by_direct_absorption_percent": 0.0}, "ground_state": {"method": "r²SCAN", "program": "dft", "energy_above_hull_meV_per_atom": 23, "magnetic_order": "none"}, "notes_on_the_results": {"notes": ["Every transition is moved up by 1.08 eV, which makes the least direct gap 4.87 eV, as in HSE06. That is also its band gap, to within 0.02 eV.", "The transition across r²SCAN's least direct gap, at Γ, is weak: its Kane energy 2|p|²/m is 0.13 eV, as a mean over polarisations. That is summed over the 2 transitions within about 0.03 eV of the lowest. The first transition at that point whose mean Kane energy is 1 eV or more lies 0.55 eV higher. But absorption is strong just above that gap, so the transition across the least direct gap doesn't describe the edge.", "The polarisations' onsets lie close together: their spread, from where one reaches 1 per μm to where all do, is 0.06 eV.", "Up to 12 eV, the mean ε₂, smoothed by 0.1 eV, has peaks of 8.1 at 6.2 eV and 4.3 at 10.0 eV.", "The remaining notes are on the crystal's structure and ground state.", "The crystal lies 23 meV per atom above another structure of this formula, a measured one (COD 4001188) in space group Pbcn."]}, "run_times": {"this_property": ["HSE06 single point with band energies (34 atoms, 12 k-points, bands at 7 k-points): 28 s on 16 vCPUs (AMD EPYC).", "r²SCAN single point with independent-particle optics (34 atoms, 48 k-points, 279 bands, k·p interpolation between the k-points): 47 s on 16 vCPUs (AMD EPYC).", "r²SCAN single point with independent-particle optics (34 atoms, 48 k-points, 1 k-point for the optics, 106 empty bands): 21 s on 16 vCPUs (AMD EPYC).", "Together these used 26 vCPU-minutes."]}}